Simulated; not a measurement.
{"formula": "CrNbSe4S", "space_group": "P2_1/m", "property": "lattice thermal conductivity", "of": {"temperature_K": 300}, "method": {"name": "the phonons' Boltzmann equation with three-phonon, four-phonon and isotope scattering but none by electrons or spins, and wave-like tunnelling between branches, on forces from r²SCAN+rVV10", "program": "The DFT code, phono3py 4.13 and FourPhonon 1.3, with our own scripts for the force constants", "known_error": "In our test on six metals, against the lattice's part in published calculations that have the electrons' scattering, three came within 15% and three were about 2 to 4 times too high, and four carbides and nitrides that we checked for their high values were 4 to 9 times too high."}, "notes": ["Se and S are ordered here on sites with like surroundings, over which a real sample may mix them at random. The conductivity is the ordered model's. Scattering by disorder is left out, so the disordered alloy's may be several times lower, above all where it mixes unlike masses.", "The conductivity is a mean over directions, for the perfect lattice as it is at 0 K, whether or not that survives to this temperature.", "The force constants were fitted to the forces in 100 randomly displaced supercells, without the long-range forces of Born charges, which need a gap.", "Across weak bonds the value is the least sure: in three layered crystals, other random supercells moved it by 11 to 24%, and the ratio of the best direction to the worst by up to 37%.", "The forces are those of the ferromagnetic state that was calculated, at 0 K. Heat that the spins carry is left out, and so is their scattering of phonons. That scattering would lower the lattice's part, above all where the spins are disordered.", "The strongest bonds set the cubic forces' share, which says little of a loosely held atom.", "The carriers' medians are weighted by the heat that each mode carries, and that of the free path needn't be the product of the other two. These medians follow whichever modes still carry the heat, so more scattering can raise them.", "The carriers' speed along a direction is only its part that way, and the figures that name no direction are of the mean.", "Branches are counted from the lowest at each wavevector.", "The phonons' mesh has 595 wavevectors, and a listed mode's share of the heat is that of all its equivalent wavevectors together. The modes nearest Γ also stand for the longer waves that the mesh misses, so their shares, and those of the lowest frequencies, depend on the mesh.", "Tunnelling between branches is in the conductivity, and is left out of the shares of the heat and of the medians.", "The grains' walls are taken to scatter every phonon. The values by axis within one grain include tunnelling.", "An element's sites are numbered in the order in which the structure lists them.", "The heat capacity and the diffusivity too are the vibrations' alone.", "The supercells' electrons are smeared by 0.2 eV, which weakens any anomaly that comes from the Fermi surface.", "Wavevectors q are in the reciprocal axes of the conventional cell.", "The remaining notes are on the crystal's structure and ground state.", "Without a U, r²SCAN+rVV10 can turn an insulating sulfide or selenide with moments into a metal, as r²SCAN did GaV₄S₈ in our tests, though most such metals had no gap in HSE06 either.", "r²SCAN+rVV10 can give a metal moments that are too large, or that the real one lacks, and can choose the wrong order."], "caution": "Some of these results are doubtful; see the notes after them.", "structure": {"cell": {"a": 9.131, "b": 3.5, "c": 10.192, "beta": 115.61}, "sites": [["Cr", "2e", 0.0734, 0.25, 0.387], ["Nb", "2e", 0.7787, 0.25, 0.8745], ["Se", "2e", 0.1381, 0.25, 0.6505], ["Se", "2e", 0.324, 0.25, 0.9855], ["Se", "2e", 0.4609, 0.25, 0.2429], ["Se", "2e", 0.72, 0.25, 0.5886], ["S", "2e", 0.0247, 0.25, 0.1335]], "relaxed_in": "r²SCAN+rVV10", "starting_structure": "a calculated one, made by putting other elements into a structure from the Materials Project or the Crystallography Open Database and relaxing it with the learned potential PET-OMat"}, "values": {"conductivity_W_per_m_K": 5.7, "conductivity_by_axis_W_per_m_K": {"a": 1.9, "b": 12, "c": 3.6}, "principal_conductivities_W_per_m_K": [1.4, 3.6, 12], "isotopically_pure_conductivity_W_per_m_K": 5.9, "conductivity_in_100_nm_grains_W_per_m_K": 3.9, "conductivity_by_axis_within_one_100_nm_grain_W_per_m_K": {"a": 1.1, "b": 8.6, "c": 2.3}, "frequency_below_which_heat_is_carried_in_100_nm_grains_cm-1": {"50%": 65, "90%": 130}, "percent_of_heat_by_the_lowest_three_branches_in_100_nm_grains": 51, "lattice_thermal_diffusivity_mm2_per_s": 3.1, "isochoric_heat_capacity_MJ_per_m3_K": 1.83, "heat_carriers": {"median_free_path_nm": 37, "median_speed_km_per_s": 1.9, "median_lifetime_ps": 18, "percent_of_heat_capacity_that_carries_half_the_heat": 2.5}, "heat_carriers_along_the_best_direction": {"median_speed_km_per_s": 1.7, "median_lifetime_ps": 15, "percent_of_heat_capacity_that_carries_half_the_heat": 2.8}, "heat_carriers_along_the_worst_direction": {"median_speed_km_per_s": 1.1, "median_lifetime_ps": 50, "percent_of_heat_capacity_that_carries_half_the_heat": 0.16}, "frequency_below_which_heat_is_carried_cm-1": {"50%": 52, "90%": 119}, "percent_of_heat_by_frequency_cm-1": {"0 to 20": 12, "20 to 40": 26, "40 to 60": 20, "60 to 80": 14, "80 to 100": 10, "100 to 120": 8, "120 to 140": 4, "140 to 160": 2, "over 160": 4}, "percent_of_heat_by_branch": {"1": 22, "2": 22, "3": 19, "4": 7, "5": 7, "6": 3, "7 to 42": 20}, "modes_that_carry_the_most_heat": [{"branch": 3, "at": "q = (0, 1/17, 0)", "equivalent_wavevectors": 2, "frequency_cm-1": 24, "speed_km_per_s": 4.2, "lifetime_ps": 94, "percent_of_heat": 2.4}, {"branch": 3, "at": "q = (1/7, 1/17, 0)", "equivalent_wavevectors": 4, "frequency_cm-1": 28, "speed_km_per_s": 3.6, "lifetime_ps": 57, "percent_of_heat": 1.9}, {"branch": 2, "at": "q = (1/7, 1/17, 0)", "equivalent_wavevectors": 4, "frequency_cm-1": 18, "speed_km_per_s": 2.4, "lifetime_ps": 77, "percent_of_heat": 1.2}, {"branch": 2, "at": "q = (1/7, 0, 0)", "equivalent_wavevectors": 2, "frequency_cm-1": 12, "speed_km_per_s": 2.5, "lifetime_ps": 120, "percent_of_heat": 1.1}, {"branch": 2, "at": "q = (0, 0, 1/5)", "equivalent_wavevectors": 2, "frequency_cm-1": 15, "speed_km_per_s": 2.1, "lifetime_ps": 140, "percent_of_heat": 1.1}, {"branch": 3, "at": "q = (1/7, 0, 0)", "equivalent_wavevectors": 2, "frequency_cm-1": 17, "speed_km_per_s": 2.8, "lifetime_ps": 98, "percent_of_heat": 1.1}, {"branch": 2, "at": "q = (0, 1/17, 0)", "equivalent_wavevectors": 2, "frequency_cm-1": 14, "speed_km_per_s": 2.6, "lifetime_ps": 110, "percent_of_heat": 1.1}, {"branch": 1, "at": "q = (1/7, 1/17, 0)", "equivalent_wavevectors": 4, "frequency_cm-1": 15, "speed_km_per_s": 1.9, "lifetime_ps": 110, "percent_of_heat": 1.0}], "heat_capacity_weighted_anharmonic_linewidth_percent_of_frequency": 0.82, "cubic_forces_at_classical_thermal_displacements_percent_of_harmonic": 17, "four_phonon_percent_of_heat_carrying_phonons_scattering": 4, "tunnelling_percent_of_conductivity": 2}, "ground_state": {"method": "r²SCAN+rVV10", "program": "dft", "energy_above_hull_meV_per_atom": 0, "magnetic_order": "ferromagnetic", "kind_of_order_is_decided_in_this_method": false}, "notes_on_the_results": {"notes": ["Its phonons live so long that scattering by electrons, which is left out, may well dominate. So the conductivity may be several times too high, and fall too fast with temperature.", "The direction of the lowest principal value lies 1° from the normal to b and c.", "In r²SCAN+rVV10 the crystal has no gap, or one of under 0.1 eV. Heat that electrons carry, which is most of a good metal's, is left out, and so is their scattering of phonons. In our test, InAs, InSb and black phosphorus, whose calculated gaps are under 0.1 eV, came within 13% of their measured conductivities. Cu, TiC and θ-TaN came within 15% of the lattice's part in published calculations that have that scattering, but W was 4 times as high. Al was about 2 to 3.5 times as high as published even without it. TiN, HfN, TaC and NbC, which were checked for their high values, were 4 to 9 times as high as published lattice parts.", "The conductivity would be 4% higher without four-phonon scattering, and 5% lower in the relaxation-time approximation.", "Our own correction for the longest sound waves, which phono3py's mesh samples poorly, gives 8% of the conductivity.", "By the fitted force constants, the lowest optical mode at Γ is 53 cm⁻¹, with 80% of its kinetic energy on Se (28% on Se3 and 22% on Se2); and the lowest mode of the waves that double the cell, at q = (0, 0, 1/2), is 23 cm⁻¹, with 78% of its kinetic energy on Se (23% on Se1 and 22% on Se4) and 13% on Cr. Under 40 cm⁻¹ the fit can be off by tens of cm⁻¹, and can hide a weak instability. A mode can be low because its atoms are heavy, so these shares needn't show which atom is held most loosely.", "A separate calculation of its harmonic spectrum, by frozen waves, found no imaginary mode at its own wavevectors.", "The remaining notes are on the crystal's structure and ground state.", "The magnetic order is undecided, since the lowest states are too close to rank with confidence."]}, "run_times": {"this_property": ["Drawing of randomly displaced supercells: 2 s on 4 vCPUs (AMD EPYC).", "r²SCAN+rVV10 single point, 104 runs (spin-polarised): from 49 s (42 atoms, 21 k-points) to 14 min (70 atoms, 12 k-points) on 16 vCPUs, summing to 3.8 h.", "phono3py and FourPhonon, phonon Boltzmann transport with three-phonon scattering and randomly sampled four-phonon processes, after a fit of force constants to given forces (14 atoms, 595 three-phonon q-points): 7.9 min on 16 vCPUs (Intel Xeon).", "Together these used 63 vCPU-hours."]}}